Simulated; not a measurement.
{"fragment": "SiF2(CH3)2", "formula": "SiC2H6F2", "face": "Pt(111)", "about": "Part of a network of reactions for the thermal atomic layer deposition of Pt on itself. The slab was cut from the crystal at rev-vdW-DF2's lattice (a = 3.954 Å), and is 6.8 Å thick, with its lowest 50% of atoms held. In rev-vdW-DF2's tests of this slab with Cl, CO and an adatom, a finer k-mesh than the energies' moved an energy of adsorption by up to 0.02 eV (1.5%), a wider cell (where the site was the same) by 0.03 eV (1.7%), and more held layers by 0.04 eV (2.7%), where the percentages are of those energies' mean size.", "method": "Plane-wave PAW DFT. rev-vdW-DF2 made the structures and vibrations, from starts that learned potentials proposed, and r²SCAN+rVV10, optB88-vdW and RPBE are single points on those structures. optB88-vdW is close kin to rev-vdW-DF2, so their agreement shows little, and RPBE has no dispersion, so it binds large fragments too weakly. A star marks what is adsorbed. Each fragment is alone in its cell on a clean face, where a film that grows is crowded and rough. Energies are electronic, with no zero-point energy unless they say so. The slab is Pt76, with its lowest 38 atoms held, in a cell of 1.29 nm² by 25 Å, with a dipole correction. Its k-mesh is 2×2 shifted for structures and 3×3 shifted for energies, which are extrapolated from a Gaussian smearing of 0.2 eV. Each energy had a search for lower electronic states. rev-vdW-DF2's also tested for a magnet, and the other methods have spin only where it found one. Free molecules and solids were relaxed in rev-vdW-DF2 too, in cells and meshes of their own, and each method has one cutoff for them and the slab. Atoms count as bonded within 1.22 times the sum of their covalent radii plus 0.1 Å, and hollows of different stacking aren't told apart. Wavenumbers are with the slab held still, so by the reduced mass the stretch of a bond to one of its atoms is too low, by up to about half where that atom is much the lighter.", "search": "The learned potential PET-MAD relaxed 112 starts, which were made by bringing the free molecule down onto the face, so a form that lies behind a barrier isn't among them. It then tried 96 changes to the lowest. Another learned potential relaxed 144 more starts. DFT relaxed 5 of the proposed structures.", "known_errors": ["Against 9 binding energies of H, O and small molecules on Ru, Rh and Ir, derived from measurements, the mean absolute error was 0.33 eV (29% of the mean size) in rev-vdW-DF2, 0.49 (43%) in r²SCAN+rVV10, 0.33 (29%) in optB88-vdW and 0.29 (25%) in RPBE. In rev-vdW-DF2, all of them were too strong. RPBE's error is mostly that of NH₃ and two alkanes, which it binds too weakly or not at all. In rev-vdW-DF2, 7 differences between them of over 0.2 eV (0.61 on average) were 25% off, and 100% had the right sign. So rev-vdW-DF2 missed our pass mark (0.2 eV and 25%, with differences under 50% off and 85% right in sign). Trends between faces are barely tested. No measured case had a halogen, a precursor or a large ligand, or was on Mo or a compound.", "A random 75 early fragments were searched again, about three times as hard and from another seed. In rev-vdW-DF2 that found a state over 0.1 eV lower (3% of a mean formation energy) in 6 of them, by at most 0.8 eV. The larger ones among them had had about 50 to 65 starts on PET-MAD, where later ones have 112."], "adsorption_energy_eV": {"reaction": "SiF2(CH3)2(g) → SiF2(CH3)2*", "rev-vdW-DF2": -0.4, "r²SCAN+rVV10": -0.54, "optB88-vdW": -0.51, "RPBE": 0.24, "range": "0.78 eV, 185% of their mean size (0.14 eV without RPBE)", "signs": "differ, but only by RPBE's"}, "formation_energy_eV": {"reaction": "2 CH4(g) + SiH4(g) + 2 HF(g) → SiF2(CH3)2* + 4 H2(g)", "rev-vdW-DF2": -2.72, "r²SCAN+rVV10": -3.01, "optB88-vdW": -2.95, "RPBE": -1.62, "range": "1.39 eV, 54% of their mean size (0.29 eV without RPBE)", "signs": "agree"}, "desorption": {"about": "Whole, by detailed balance with an ideal gas, assuming that every collision sticks with no barrier, on 15 sites a nm². It may react sooner. The adsorbate's atoms vibrate harmonically on a rigid slab, with imaginary modes and those under 50 cm⁻¹ raised to that, which understates the entropy of what is loosely bound.", "°C": [200, 300, 400], "rev-vdW-DF2_zero_point_change_on_adsorbing_eV": -0.01, "free_energy_of_adsorption_at_10_Pa_eV": {"rev-vdW-DF2": [0.74, 0.97, 1.19], "r²SCAN+rVV10": [0.6, 0.83, 1.05], "optB88-vdW": [0.63, 0.86, 1.08]}, "log10_rate_constant_per_s": {"rev-vdW-DF2": [11.8, 12.4, 12.8], "r²SCAN+rVV10": [10.3, 11.1, 11.7], "optB88-vdW": [10.6, 11.4, 11.9], "range": [1.5, 1.3, 1.1]}, "unbound_at_this_structure_or_too_weakly_bound_for_a_rate_in": ["RPBE"]}, "in_rev-vdW-DF2": {"bonded": "no bond to the slab", "bonds_to_the_slab_Å": "none, and the nearest contact is 2.57 Å", "own_bonds_Å": {"C1–Si5": 1.85, "Si5–C6": 1.85, "Si5–F10": 1.61, "Si5–F11": 1.62}, "bader_charge_e": -0.02, "bader_charges_e": {"C1": -0.76, "Si5": 3.05, "C6": -0.76, "F10": -0.85, "F11": -0.86}, "work_function_eV": {"clean": 5.95, "with_it": 5.95}, "largest_move_of_a_slab_atom_Å": 0.01, "wavenumbers_cm-1": "13 16 25 45 47 60 140 150 187 205 239 309 313 623 679 716 752 771 799 864 900 1242 1242 1372 1381 1385 1397 2863 2869 2983 2985 3028 3029", "structure_Å": "C1 0.00 0.00 3.61; H2 -0.32 -1.04 3.75; H3 -0.24 0.29 2.57; H4 -0.59 0.64 4.28; Si5 1.81 0.20 3.91; C6 2.51 1.89 3.60; H7 2.30 2.20 2.56; H8 3.60 1.90 3.75; H9 2.06 2.63 4.27; F10 2.14 -0.24 5.42; F11 2.61 -0.86 2.98"}, "run_times": ["a search for a fragment's poses with the learned potential PET-MAD (87 atoms): 529 s on 16 vCPUs (AMD EPYC).", "relaxations with a learned potential, and not DFT (87 atoms): 13 s on one shared H100.", "rev-vdW-DF2 relaxation of a slab, 6 runs (76 to 87 atoms): 85 to 1,058 s each on 16 vCPUs (AMD EPYC, Intel Xeon).", "rev-vdW-DF2 single point on a slab, with a search for lower electronic states, 3 runs (76 to 87 atoms): 26 to 959 s each on 16 vCPUs (AMD EPYC, Intel Xeon).", "r²SCAN+rVV10 single point on a slab, with a search for lower electronic states, 2 runs (76 to 87 atoms): 201 to 638 s each on 16 vCPUs (AMD EPYC, Intel Xeon).", "optB88-vdW single point on a slab, with a search for lower electronic states, 2 runs (76 to 87 atoms): 106 to 125 s each on 16 vCPUs (AMD EPYC).", "RPBE single point on a slab, with a search for lower electronic states, 2 runs (76 to 87 atoms): 75 to 88 s each on 16 vCPUs (AMD EPYC, Intel Xeon).", "rev-vdW-DF2 force constants of an adsorbate by finite differences in the DFT code, 2 runs (87 atoms): 790 to 907 s each on 16 vCPUs (AMD EPYC)."]}